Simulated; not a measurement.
{"formula": "ErCu(TeO3)2Br", "space_group": "P2_1/c", "property": "Bader charges", "method": {"name": "r²SCAN+U (U = 3 eV on Cu), with Bader's analysis of the density", "program": "our DFT code", "known_error": "In our tests on ten compounds of lanthanides with 4f in the core, our DFT code's charge on the lanthanide was 0.03 to 0.08 e higher than VASP's, and no other element's differed by more."}, "notes": ["Sites are numbered by element in the order of the structure's list, and are given only where an element's atoms differ by 0.05 e or more.", "A Bader charge is not an oxidation state: in a salt it's usually smaller, and in an alloy it also counts how the atoms share the space.", "Our own script averages the atoms' charges, and gives any maximum of the density on a bond between two like atoms of a non-metal or metalloid to those atoms.", "The values leave out spin–orbit coupling.", "The remaining notes are on the crystal's structure and ground state.", "Er is calculated as trivalent, with its 4f electrons held in the core, so their moment and levels are left out. Its PAW file is pslibrary's, regenerated with an added f projector that was set by agreement with VASP.", "In our tests on ten oxides and oxychlorides of divalent Cu, the gap in r²SCAN with a U missed measured ones by 0.4 eV on average, and was from 1.0 too narrow to 0.4 too wide.", "The ground state leaves out spin–orbit coupling, which may narrow its gap.", "r²SCAN+U can choose the wrong magnetic order, or give one to a crystal that really has none."], "values": {"mean_charges_e": {"Er": 2.3, "Cu": 1.22, "Te": 2.34, "Br": -0.69, "O": -1.25}, "charges_of_unlike_sites_e": {"O1": -1.23, "O2": -1.23, "O3": -1.29, "O4": -1.3, "O5": -1.24, "O6": -1.23}, "mean_basin_volumes_Å3": {"Er": 12.3, "Cu": 10.8, "Te": 20.2, "Br": 37.0, "O": 14.0}}, "structure": {"cell": {"a": 5.381, "b": 14.883, "c": 9.304, "beta": 97.63}, "sites": [["Er", "4e", 0.247, 0.0878, 0.4817], ["Cu", "4e", 0.2362, 0.2316, 0.1969], ["Te", "4e", 0.2528, 0.6425, 0.7731], ["Te", "4e", 0.2624, 0.5975, 0.279], ["Br", "4e", 0.2403, 0.103, 0.9599], ["O", "4e", 0.0045, 0.1708, 0.6149], ["O", "4e", 0.0184, 0.6836, 0.2012], ["O", "4e", 0.122, 0.5208, 0.1305], ["O", "4e", 0.3816, 0.5394, 0.8747], ["O", "4e", 0.4735, 0.1458, 0.3116], ["O", "4e", 0.4912, 0.208, 0.6109]], "relaxed_in": "r²SCAN+U (U = 3 eV on Cu)", "starting_structure": "a measured one from the Crystallography Open Database"}, "ground_state": {"method": "r²SCAN+U", "program": "our DFT code", "energy_above_hull_meV_per_atom": 0, "magnetic_order_without_4f_moments": "antiferromagnetic"}, "run_times": {"this_property": ["Our DFT code, r²SCAN+U single point with Bader charges (88 atoms, 32 k-points, spin-polarised): 5.7 min on 32 vCPUs (Intel Xeon)."]}}